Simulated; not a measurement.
{"property": "XPS core-level shifts at a defect", "host": "bulk 2H-WSe₂", "formula": "WSe2", "space_group": "P6_3/mmc", "defect": "Mo on a site of W next to an interstitial H", "symbol": "Mo_W–H_i(+1)", "charge": 1, "series": ["Core-level shifts of Mo in bulk 2H-WSe₂", "Core-level shifts of the host's atoms around a guest on a site of W next to an interstitial H in bulk 2H-WSe₂"], "method": "Every value is calculated by DFT, and not measured, in the plane-wave PAW program VASP 6.6.1. The cell has 120 sites, on the measured lattice (Schutte et al., Journal of Solid State Chemistry, 1987, doi:10.1016/0022-4596(87)90057-0), with one mean-value k-point, a cutoff of 320 eV and the PAW files H, Mo_sv, Se_GW and W_sv. The start is the lowest state of this charge in an earlier search of many sites, shapes and spins, in r²SCAN and HSE06. Its relaxation is in the meta-GGA r²SCAN, as a closed shell. That state's bonds, charges and core levels are used to choose at most three atoms, within 5.5 Å of the defect. On that structure, r²SCAN, the screened hybrid HSE06 and the GGA PBEsol give each one's binding energy as the difference of two total energies (ΔSCF), without and with a whole core hole. Its electron leaves the cell, the valence electrons relax, and the atoms and the other core electrons are held. The hole has no spin, and there is no spin–orbit coupling. Such an energy holds a constant of the PAW file, so only its shift is given, from a reference in the same supercell. Our own code aligns each cell with the perfect one by its far atoms' core levels, and takes out the potential of a charged defect's images, as Kumagai and Oba's point charges (Phys. Rev. B 89, 195205) in the crystal's calculated static permittivity. Bader charges are from critic2, with the smooth valence density summed in the whole density's basins, so they can differ from all-electron ones. The warm-ups start from neutral atoms' density, which in a charged cell draws a harmless warning from VASP's mixer (BRMIX).", "definitions": "A positive shift is to a higher binding energy. It's that between two peaks of one sample, with one Fermi level, in the limit of few defects. A defect that moves the Fermi level also moves all the peaks together, which isn't counted. A charged defect's own potential is counted, with no screening by free carriers or by a nearby defect of the other sign. The initial-state part is from the Kohn–Sham core level in the ground state, and the screening part is the rest, which is negative where the electrons screen the hole better than at the reference. The final state is the one that an SCF with a closed shell reached, and there are no satellites, widths or intensities. Few atoms lie beside a dilute defect, so a shift doesn't show that its peak could be seen. A small v is a vacancy.", "lab_check": "This method missed its lab check, whose mark was a mean miss of 25%. On 36 shifts of a host's atom with one or two known bonds changed, r²SCAN's mean miss was 0.63 eV, or 56% of the measured shifts' mean size (59% in HSE06 and 52% in PBEsol). Of the 34 that were measured at 0.3 eV or more, it gave 33 the right sign and 1 almost no shift, but it gave the smaller shift of Si–H in silicon the wrong sign. All are lines of O, C, Si, Ge or As, so no metal's line was checked, and none was measured at a lone defect in a bulk crystal. They are of the same bond at a surface, at an interface or in a film, where its strain, screening and charge differ. Our shift was too large in 13 of the 14 where our defect was charged (mostly O–H), and too small in 15 of the 22 where it was neutral. On 6 shifts between two forms of a guest, mostly in heavily doped or implanted samples, r²SCAN's mean miss was 2.55 eV (89%), with every sign right. Most of that miss is from two shifts in SiO₂ between forms of opposite charge, which it made about 2.5 times too large.", "known_error": "In our tests in r²SCAN, a cell about twice as large moved 35 shifts at 16 charged defects by a mean 0.02 eV (1.5% of their mean size) and at most 0.08, and 12 shifts at 6 neutral ones by a mean 0.04 eV (6%) and at most 0.15, at a deep defect in silicon. A cutoff of 600 eV with harder PAW files for the light elements moved 20 shifts by a mean 0.01 eV (0.7%). Like atoms' core levels in the perfect cells differ by up to 0.04 eV, and mostly by under 0.01, so a shift of under 0.1 eV means little. Searching 61 defects again, with three times the random moves, found a lower state at 7 of their 183 stable charges (4%).", "notes": ["H has no core level.", "In our test on one pair of gas molecules, the frozen core of this PAW file for Mo made the Mo 3d shift 7% larger than all-electron ΔSCF's in PySCF."], "lines": [{"line": "Mo 3d", "atom": "Mo2", "which": "the defect's own Mo", "neighbours_in_r²SCAN": "6 Se at 2.52 to 2.53 Å", "Bader_charge_in_r²SCAN_e": 0.99, "against": "the line of Mo_W(0) in the same crystal", "shift_eV": {"r²SCAN": 0.35, "HSE06": 0.36, "PBEsol": 0.33}, "agreement_between_methods": "The three methods agree on the sign. They span 0.03 eV, or 9% of their mean size.", "parts_in_r²SCAN_eV": {"initial_state": 0.35, "screening": 0.0}, "alignment_and_images_included_in_r²SCAN_eV": 0.25, "reference_sites_in_r²SCAN": [{"neighbours": "6 Se at 2.52 Å", "Bader_charge_e": 0.98}]}, {"line": "Se 3d", "atom": "Se9", "which": "the Se whose bonds the defect changes most, or one of several such, which is on or near a site of its own, 2.5 Å from the nearest part of the defect", "neighbours_in_r²SCAN": "2 W at 2.52 Å and 1 Mo at 2.53 Å", "Bader_charge_in_r²SCAN_e": -0.51, "against": "the line of Se in the perfect crystal", "shift_eV": {"r²SCAN": 0.36, "HSE06": 0.37, "PBEsol": 0.35}, "agreement_between_methods": "The three methods agree on the sign. They span 0.02 eV, or 6% of their mean size.", "parts_in_r²SCAN_eV": {"initial_state": 0.41, "screening": -0.05}, "alignment_and_images_included_in_r²SCAN_eV": 0.26, "reference_sites_in_r²SCAN": [{"neighbours": "3 W at 2.52 Å", "Bader_charge_e": -0.54}]}, {"line": "W 4f", "atom": "W5", "which": "the W whose bonds the defect changes most, or one of several such, which is on or near a site of its own, 1.9 Å from the nearest part of the defect", "neighbours_in_r²SCAN": "1 H at 1.91 Å and 6 Se at 2.52 to 2.55 Å", "Bader_charge_in_r²SCAN_e": 1.17, "against": "the line of W in the perfect crystal", "shift_eV": {"r²SCAN": 0.73, "HSE06": 0.74, "PBEsol": 0.68}, "agreement_between_methods": "The three methods agree on the sign. They span 0.06 eV, or 8% of their mean size.", "parts_in_r²SCAN_eV": {"initial_state": 0.7, "screening": 0.03}, "alignment_and_images_included_in_r²SCAN_eV": 0.26, "reference_sites_in_r²SCAN": [{"neighbours": "6 Se at 2.52 Å", "Bader_charge_e": 1.08}]}], "structure_in_r²SCAN": {"shape": "One H lies between the sites, with 3 W at 1.91 Å. One Mo lies on a 6-fold site of W, with 6 Se at 2.52 to 2.53 Å. Those two atoms are 5.01 Å apart.", "largest_force_eV_per_Å": 0.02, "triplet_above_the_closed_shell_at_this_structure_and_k_point_eV": 1.28, "nearest_and_most_shifted_atoms": {"columns": "atom, x, y and z (Å from the defect's middle), Bader charge (e), and initial-state shift (eV; Mo 3d, Se 3d and W 4f) from its own site in the perfect crystal, or for one of the defect's own atoms from its reference", "rows": ["H1 2.459 0.472 0.001 -0.36 –", "Mo2 -2.458 -0.471 -0.001 +0.99 +0.35", "W3 4.116 -0.483 0.000 +1.16 +0.68", "W4 2.457 2.384 0.000 +1.16 +0.69", "W5 0.802 -0.487 0.000 +1.17 +0.70", "Se6 -2.473 1.421 -1.671 -0.51 +0.31", "Se7 -2.472 1.422 1.670 -0.51 +0.31", "Se8 -0.826 -1.423 -1.676 -0.51 +0.41", "Se9 -0.825 -1.423 1.675 -0.51 +0.41", "Se10 -4.103 -1.419 1.667 -0.52 +0.27", "Se11 -4.104 -1.419 -1.668 -0.52 +0.27", "Se12 2.460 -1.452 1.686 -0.49 +0.49", "Se13 2.459 -1.452 -1.686 -0.49 +0.49", "Se14 4.126 1.435 1.686 -0.49 +0.48", "Se15 0.789 1.433 1.685 -0.49 +0.50", "Se16 4.125 1.435 -1.686 -0.49 +0.48", "Se17 0.789 1.433 -1.685 -0.49 +0.50"]}, "references": {"Mo_W(0)": "One Mo lies on a 6-fold site of W, with 6 Se at 2.52 Å."}, "primitive_cell_Å": ["3.2820 0.0000 0.0000", "-1.6410 2.8423 0.0000", "0.0000 0.0000 12.9600"], "supercell_matrix": [[0, -4, 0], [1, 0, 1], [-5, -3, 0]], "nearest_image_Å": 13.1}, "run_times": ["r²SCAN relaxation in VASP, with core levels and a triplet's single point, 2 runs (120 to 121 atoms): 480 to 707 s each on 16 vCPUs (AMD EPYC).", "r²SCAN relaxation of the perfect cell in VASP, with core levels (120 atoms): 341 s on 16 vCPUs (AMD EPYC).", "r²SCAN single point in VASP, and its Bader charges in critic2, 3 runs (120 to 121 atoms): 134 to 173 s each on 16 vCPUs (AMD EPYC, Intel Xeon).", "r²SCAN single points without a core hole and with each, in VASP, from a semilocal warm-up, 4 runs (120 to 121 atoms): 311 to 865 s each on 16 vCPUs (AMD EPYC, Intel Xeon).", "HSE06 single point without a core hole, in VASP, from a semilocal warm-up, 3 runs (120 to 121 atoms): 912 to 1,181 s each on 16 vCPUs (AMD EPYC, Intel Xeon).", "HSE06 single point with a core hole, in VASP, from a semilocal warm-up, 6 runs (120 to 121 atoms): 824 to 1,083 s each on 16 vCPUs (AMD EPYC, Intel Xeon).", "PBEsol single points without a core hole and with each, in VASP, from a semilocal warm-up, 4 runs (120 to 121 atoms): 219 to 571 s each on 16 vCPUs (AMD EPYC, Intel Xeon).", "PBEsol single point without a core hole, in VASP, from a semilocal warm-up (120 atoms): 109 s on 16 vCPUs (AMD EPYC)."]}